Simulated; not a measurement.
{"fragment": "CoCp(CO)2", "formula": "CoC7H5O2", "covered_by": "Si*, 22 in the cell, or 14.1 a nm²", "abbreviations": {"Cp": "cyclopentadienyl, C5H5"}, "face": "CoSi(100)", "about": "Part of a network of reactions for the thermal atomic layer deposition of CoSi on itself. The slab was cut from the crystal at rev-vdW-DF2's lattice (a = 4.419 Å), and is 7.5 Å thick, with its lowest 50% of atoms held and Co and Si outermost. In rev-vdW-DF2 it had the lowest surface energy, by only 1 to 3%, of 29 endings of 6 low-index faces that aren't polar, each in its smallest cell, at chemical potentials midway between those of the film's equilibria with its two neighbouring solids. In rev-vdW-DF2's tests of this slab with Cl, CO and an adatom, a finer k-mesh than the energies' moved an energy of adsorption by up to 0.008 eV (0.5%), a wider cell (where the site was the same) by 0.005 eV (0.3%), and more held layers by 0.01 eV (0.7%), where the percentages are of those energies' mean size. The clean slab has no moment in rev-vdW-DF2, but r²SCAN+rVV10 has a magnetic state that is 20 meV an atom lower, which isn't used.", "method": "Plane-wave PAW DFT in our DFT code. rev-vdW-DF2 made the structures and vibrations, from starts that learned potentials proposed, and r²SCAN+rVV10, optB88-vdW and RPBE are single points on those structures. optB88-vdW is close kin to rev-vdW-DF2, so their agreement shows little. RPBE has no dispersion, so it binds large fragments too weakly, to the slab and to each other. A star marks what is adsorbed. Energies are electronic, with no zero-point energy unless they say so. PET-MAD ran with D3 dispersion. The slab is Co64Si64, with its lowest 64 atoms held, in a cell of 1.56 nm² by 27.5 Å, with a dipole correction. Its k-mesh is 2×2 shifted for structures and 2×2 shifted for energies, which are extrapolated from a Gaussian smearing of 0.2 eV. Each energy had a search for lower electronic states. rev-vdW-DF2's also tested for a magnet, and the other methods have spin only where it found one. In a bond or a structure the slab's atoms are marked (s) and the layer's (l), and z is from the slab's highest atom under the layer alone. Atoms count as bonded within 1.22 times the sum of their covalent radii plus 0.1 Å, and hollows of different stacking aren't told apart. Wavenumbers are with the slab held still, so by the reduced mass the stretch of a bond to one of its atoms is too low, by up to about half where that atom is much the lighter. The layer is held still too, so the stretch of a heavy atom's bond to one of its light atoms can be several times too low. The layer serves as the surface. Its atoms stay near their places in the lowest arrangement found in which all touch the slab, and none of the slab's moves by over about 1.8 Å. Each energy is taken against that layer alone. Whatever the equation names is added to the whole layer. Whether such a layer would form, or last at a process's temperature, isn't tested here.", "the_layer_alone_in_rev-vdW-DF2": {"copies_by_their_bonds": {"Si to 1 Co and 1 Si": 10, "Si to 2 Co and 2 Si": 4, "Si to 2 Co and 3 Si": 2, "Si to 1 Co": 2, "Si to 2 Co and 1 Si": 2, "Si to 1 Si": 2}, "contacts_of_bonding_length_between_copies": {"Si–Si": 30}}, "known_errors": ["Against 9 binding energies of H, O and small molecules on Ru, Rh and Ir, derived from measurements, the mean absolute error was 0.33 eV (29% of the mean size) in rev-vdW-DF2, 0.49 (43%) in r²SCAN+rVV10, 0.33 (29%) in optB88-vdW and 0.29 (25%) in RPBE. In rev-vdW-DF2, all of them were too strong. RPBE's error is mostly that of NH₃ and two alkanes, which it binds too weakly or not at all. In rev-vdW-DF2, 7 differences between them of over 0.2 eV (0.61 on average) were 25% off, and 100% had the right sign. So rev-vdW-DF2 missed our pass mark (0.2 eV and 25%, with differences under 50% off and 85% right in sign). Trends between faces are barely tested. No measured case had a halogen, a precursor or a large ligand, or was on Mo or a compound.", "In all 26 whole reactions that were checked against tabulated enthalpies (of metal halides, carbonyls and RuO₄), all four methods put the way from the gaseous precursor to the film too far uphill, by a mean 1.6 to 1.9 eV a molecule (47% to 57% of the mean size). Their spread doesn't show this error, and how it's shared among the steps is unknown.", "That check is of clean faces. Among spectators only two values were checked, water's binding among O on Ru and CO's barrier to burning among O on Rh (with 0.44 of a layer, against the measured 0.5), and the mean absolute error was 0.18 eV (20% of the mean size) in rev-vdW-DF2, 0.33 (37%) in r²SCAN+rVV10, 0.18 (21%) in optB88-vdW and 0.27 (30%) in RPBE. These are too few for a pass.", "A lower arrangement may exist. A fragment that is no step's reactant has seldom had such a start.", "Of 161 random states and tops on covered faces, a search twice as long from another seed found one lower by over 0.1 eV for 29 (18%), by 1.12 eV at most, and only a higher one for 25. It found one for 1 of the 2 that had none.", "In 14 random cases with no spin in the narrower cells, VASP's r²SCAN+rVV10 gave the saddles' heights over their two ends within 0.008 eV of this program's on average (1.0% of their mean size), and 0.04 eV at worst."], "search": "The learned potential PET-MAD relaxed 112 starts, and then 96 changes to the lowest. The starts brought the free molecule down onto the layer, and as that could bond its centre to the surface, 72 more were docked. Another learned potential relaxed the lowest again, with more starts. DFT relaxed 4 of the proposed structures.", "reaction": "CoCp(CO)2(g) → CoCp(CO)2*", "its_energy_eV": {"covered": {"rev-vdW-DF2": -1.27, "r²SCAN+rVV10": -1.39, "optB88-vdW": -1.41, "RPBE": 0.39, "range": "1.80 eV, 161% of their mean size (0.14 eV without RPBE)", "signs": "differ, but only by RPBE's"}, "clean": {"rev-vdW-DF2": -2.22, "r²SCAN+rVV10": -2.5, "optB88-vdW": -2.27, "RPBE": -0.79}}, "rise_from_the_clean_face_eV": {"rev-vdW-DF2": 0.96, "r²SCAN+rVV10": 1.11, "optB88-vdW": 0.86, "RPBE": 1.18, "range": "0.32 eV, 31% of their mean size (0.25 eV without RPBE)", "signs": "agree"}, "in_rev-vdW-DF2": {"bonded": "Co to 2 Si; C to 2 Si; O to 1 Si", "bonded_on_the_clean_face": "Co to 1 Co and 1 Si; C to 1 Co", "bonds_to_the_slab_Å": {"Co1–Si(l)": [2.47, 2.53], "C14–Si(l)": [1.86, 1.93], "O15–Si(l)": [1.74]}, "own_bonds_Å": {"Co1–C2": 2.1, "Co1–C4": 2.12, "C2–C4": 1.44, "Co1–C6": 2.12, "C4–C6": 1.41, "Co1–C8": 2.1, "C6–C8": 1.44, "Co1–C10": 2.12, "C2–C10": 1.42, "C8–C10": 1.43, "Co1–C12": 1.74, "C12–O13": 1.16, "Co1–C14": 2.11, "C14–O15": 1.4}, "bader_charge_e": -2.1, "bader_charges_e": {"Co1": 0.47, "C2": -0.09, "C4": -0.08, "C6": -0.07, "C8": -0.12, "C10": -0.09, "C12": 0.82, "O13": -1.11, "C14": -0.91, "O15": -1.29}, "work_function_eV": {"the_layer_alone": 4.49, "with_it": 4.09}, "structure_Å": "Co1 0.00 0.00 3.80; C2 1.10 0.02 5.59; H3 1.50 0.92 6.04; C4 -0.20 -0.55 5.84; H5 -0.95 -0.14 6.50; C6 -0.33 -1.70 5.03; H7 -1.22 -2.32 4.95; C8 0.88 -1.85 4.27; H9 1.09 -2.64 3.56; C10 1.78 -0.80 4.64; H11 2.78 -0.65 4.26; C12 -0.41 1.68 4.05; O13 -0.53 2.76 4.46; C14 -1.52 -0.83 2.60; O15 -2.68 -1.21 3.27; Si(l) 1.31 0.55 1.71; Si(l) -1.21 0.84 1.82; Si(l) -1.03 -2.05 1.18; Si(l) -3.85 -1.74 2.09"}, "notes_on_the_results": {"doubts": ["CoCp(CO)2* moves an atom of the slab or the layer by 1.59 Å, so it doesn't simply lie on the face as that was cut."]}, "run_times": ["a search for a fragment's layers with the learned potential PET-MAD (160 atoms): 7,965 s on 16 vCPUs (AMD EPYC).", "anneals by molecular dynamics, and relaxations with a learned potential, and not DFT (150 atoms): 121 s on one shared H100.", "relaxations with a learned potential, and not DFT, 2 runs (150 to 165 atoms): 2 to 20 s each on one shared H100.", "rev-vdW-DF2 relaxation of a slab in our DFT code, 9 runs (150 to 165 atoms): 144 to 1,566 s each on 16 vCPUs (AMD EPYC, Intel Xeon).", "rev-vdW-DF2 single point on a slab in our DFT code, with a search for lower electronic states, 4 runs (150 to 165 atoms): 63 to 1,961 s each on 16 vCPUs (AMD EPYC, Intel Xeon).", "a search for a fragment's poses with the learned potential PET-MAD (165 atoms): 2,559 s on 16 vCPUs (Intel Xeon).", "r²SCAN+rVV10 single point on a slab in our DFT code, with a search for lower electronic states, 2 runs (150 to 165 atoms): 271 to 338 s each on 16 vCPUs (AMD EPYC).", "optB88-vdW single point on a slab in our DFT code, with a search for lower electronic states, 2 runs (150 to 165 atoms): 79 to 116 s each on 16 vCPUs (AMD EPYC, Intel Xeon).", "RPBE single point on a slab in our DFT code, with a search for lower electronic states, 2 runs (150 to 165 atoms): 64 to 70 s each on 16 vCPUs (AMD EPYC).", "rev-vdW-DF2 force constants of an adsorbate by finite differences in our DFT code, 3 runs (165 atoms): 1,017 to 2,387 s each on 16 vCPUs (AMD EPYC, Intel Xeon)."]}